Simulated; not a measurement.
{"formula": "Tl3CoCl5", "space_group": "I4/mcm", "property": "electronic permittivity and Born charges", "method": {"name": "HSE06 perturbation theory, with the ions held, on the structure from r²SCAN+U+rVV10 (U = 2.3 eV on Co), in its magnetic order", "program": "dft", "known_error": "In our tests of HSE06 on 15 magnetic insulators, beside four in which it gave no value or didn't finish, the electronic permittivity was typically 6% from the measured one, and no crystal's mean error was much over 10%, except in two compounds of Eu, whose values were 20 and 51% too high."}, "notes": ["The indices and the reflectance, at normal incidence, hold well below the gap and above the vibrations, and the polarisability is by Clausius and Mossotti's relation. A single permittivity is a mean over directions, and the single index and the reflectance follow from the mean electronic permittivity. The principal indices are listed lowest first, and the birefringence is their spread.", "Tensors have x along a and y in the plane of a and b, and a Born tensor is that of the atom at its site's listed position, with a row for each direction of the field. An element's sites are numbered in the structure's order.", "The values leave out spin–orbit coupling.", "The remaining notes are on the crystal's structure and ground state.", "In our tests on five chlorides and bromides, the gap in r²SCAN with a U was up to 1.5 eV too narrow.", "r²SCAN+U+rVV10 can choose the wrong magnetic order, or give one to a crystal that really has none."], "caution": "Some of these results are doubtful; see the notes after them.", "structure": {"cell": {"a": 8.222, "c": 14.502}, "sites": [["Tl", "4a", 0, 0, 0.25], ["Tl", "8h", 0.1559, 0.6559, 0], ["Co", "4b", 0, 0.5, 0.25], ["Cl", "4c", 0, 0, 0], ["Cl", "16l", 0.1548, 0.6548, 0.3453]], "relaxed_in": "r²SCAN+U+rVV10 (U = 2.3 eV on Co)", "starting_structure": "a measured one from the Crystallography Open Database"}, "values": {"electronic_permittivity": 4.0, "refractive_index": 2.0, "principal_refractive_indices": [1.968, 2.016, 2.016], "birefringence": 0.047, "reflectance_below_the_gap": 0.111, "electronic_polarisability_Å3_per_formula_unit": 29.3, "electronic_permittivity_tensor": [[4.06, 0, 0], [0, 4.06, 0], [0, 0, 3.87]], "born_charges_e": [{"site": "Tl1", "mean": 1.86, "tensor": [[1.91, 0, 0], [0, 1.91, 0], [0, 0, 1.75]]}, {"site": "Tl2", "mean": 1.94, "tensor": [[2.06, -0.28, 0], [-0.28, 2.06, 0], [0, 0, 1.7]]}, {"site": "Co", "mean": 2.01, "tensor": [[1.88, 0, 0], [0, 1.88, 0], [0, 0, 2.26]]}, {"site": "Cl1", "mean": -1.82, "tensor": [[-2.13, 0.01, 0], [-0.01, -2.13, 0], [0, 0, -1.19]]}, {"site": "Cl2", "mean": -1.48, "tensor": [[-1.45, -0.17, -0.19], [-0.17, -1.45, -0.19], [-0.22, -0.22, -1.56]]}]}, "ground_state": {"method": "r²SCAN+U+rVV10", "program": "dft", "energy_above_hull_meV_per_atom": 3, "magnetic_order": "antiferromagnetic"}, "notes_on_the_results": {"notes": ["The structure's stability wasn't tested in HSE06. In r²SCAN+U+rVV10 a vibration at Γ is imaginary, at 22i cm⁻¹."]}, "run_times": {"this_property": ["HSE06 single point (18 atoms, 16 k-points, spin-polarised): 3.4 min on 16 vCPUs (AMD EPYC).", "HSE06 DFPT permittivity and Born charges with their ground state (18 atoms, 16 k-points, further k-points of its own for the field's response, spin-polarised): 6.7 min on 32 vCPUs (AMD EPYC).", "Together these used 4.5 vCPU-hours."]}}